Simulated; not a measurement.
{"formula": "Sc3PtAl3Ge2", "space_group": "P-62m", "property": "surface energy and work function", "of": {"face": "(1 0 -1 0)", "termination": "Sc, with Ge at 0.48 Å beneath it as cut"}, "method": {"name": "r²SCAN on a slab", "program": "dft", "known_error": "In our r²SCAN tests, work functions were 0.2 eV too low on average and up to 0.7 (37 faces of 16 crystals), and five elements' mean surface energies within 21% of measurement; compounds' are untested."}, "notes": ["The surface stress is rough: in our test on one face of a metal, it went from 0.8 to 1.9 N/m with the mesh and the thickness.", "The cut breaks 14.7 Sc–Al (3.07 Å), 14.7 Sc–Ge (2.86 Å), 14.7 Sc–Sc (3.48 Å) and 7.4 Al–Ge (2.60 Å) bonds per nm², for the two new faces together.", "The slab is bare and stoichiometric. A learned potential (PET-OMat) chose its cut and starting positions, from which r²SCAN relaxed it. A reconstruction may have been missed, and no other thickness was tried.", "The values leave out spin–orbit coupling."], "values": {"surface_energy_J_per_m2": 1.18, "work_function_eV": 3.37, "tensile_surface_stress_averaged_over_directions_N_per_m": 1.5, "outer_atoms_move_out_from_slab_middle_A": {"Sc": -0.14}}, "structure": {"cell": {"a": 6.688, "c": 4.063}, "sites": [["Sc", "3f", 0.4163, 0, 0], ["Pt", "1a", 0, 0, 0], ["Al", "3g", 0.7612, 0, 0.5], ["Ge", "2d", "1/3", "2/3", 0.5]], "relaxed_in": "r²SCAN", "starting_structure": "a calculated one from the Open Quantum Materials Database", "slab": {"atoms": 27, "thickness_A": 17.4, "surface_cell": {"a": 4.06, "b": 6.69, "gamma": 90.0}}}, "ground_state": {"method": "r²SCAN", "program": "dft", "energy_above_hull_meV_per_atom": 0, "magnetic_order": "none"}, "run_times": {"this_property": ["The learned potential PET-OMat, first guess at the structure, which DFT may not use (9 atoms): 23 s on 4 vCPUs (Intel Xeon).", "The learned potential PET-OMat, screening and relaxations of candidate slabs, 3 runs (at most 112 atoms): from 26 s (1 face) to 2.5 min (11 faces) on 16 vCPUs, summing to 4.0 min.", "r²SCAN relaxation in a fixed cell, 3 runs (cell with vacuum): from 20 s (27 atoms, 36 k-points, 4 steps) to 43 s (27 atoms, 54 k-points, 5 steps) on 16 vCPUs, summing to 92 s.", "r²SCAN single point, 3 runs (cell with vacuum): from 11 s (27 atoms, 81 k-points) to 93 s (36 atoms, 70 k-points) on 16 vCPUs, summing to 2.1 min.", "r²SCAN single point, 3 runs (9 atoms): from 78 s (1,296 k-points) to 6.1 min (1,512 k-points) on 4 vCPUs (Intel Xeon), summing to 9.2 min.", "Together these used 2.7 vCPU-hours.", "These runs were for 3 cuts of its faces together."]}}